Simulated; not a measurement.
{"formula": "Ca2N", "space_group": "R-3m", "property": "Raman spectrum", "method": {"name": "harmonic modes at Γ, from force constants by displacements in r²SCAN+rVV10", "program": "The DFT code, with our own scripts for the modes and their symmetries", "known_error": "In our tests on 8 metals, half of 23 measured Raman lines were met within 2.1%, but three were 13 to 15% off."}, "notes": ["The lines' areas aren't calculated.", "The k-points can move a metal's low modes far: in our tests a denser mesh raised one by half in one metal, and made a large imaginary one real in another."], "caution": "Some of these results are doubtful; see the notes after them.", "values": {"lines_allowed_by_symmetry": 2, "strongest_line_cm-1": null, "strongest_line_percent_of_area": null, "strongest_line_efficiency_1e-9_per_cm_per_sr": null, "total_efficiency_1e-9_per_cm_per_sr": null, "lines": [{"frequency_cm-1": 175, "symmetry": "Eg", "kinetic_energy_and_motion": "Ca 100%"}, {"frequency_cm-1": 309, "symmetry": "A1g", "kinetic_energy_and_motion": "Ca 100%"}], "optical_modes_by_where_symmetry_allows_them": {"Raman": "A1g + Eg", "infrared": "A2u + Eu"}}, "structure": {"cell": {"a": 3.58, "c": 19.207}, "sites": [["Ca", "6c", 0, 0, 0.2685], ["N", "3a", 0, 0, 0]], "relaxed_in": "r²SCAN+rVV10", "starting_structure": "a measured one from the Crystallography Open Database"}, "ground_state": {"method": "r²SCAN+rVV10", "program": "dft", "energy_above_hull_meV_per_atom": 0, "magnetic_order": "none"}, "notes_on_the_results": {"notes": ["In r²SCAN+rVV10 the crystal has no gap, so any laser would be in resonance.", "A separate calculation of its harmonic spectrum, by frozen waves, found no imaginary mode at its own wavevectors."]}, "run_times": {"this_property": ["r²SCAN+rVV10 finite-difference Γ-point phonons with their ground state (3 atoms, 2,916 k-points): 55 s on 16 vCPUs (AMD EPYC)."]}}